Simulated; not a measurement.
{"formula": "Sr2RhIr3Si4", "space_group": "P-4m2", "property": "optical response and colour of a metal", "method": {"name": "r²SCAN", "program": "dft", "known_error": "In our tests on 21 metals, its reflectance near 633 nm missed the measured one by 4 percentage points in the median, but by 19 to 28 in copper, TiN and AuAl₂, and in an earlier test by 38 in VN."}, "notes": ["The spectrum is that of independent particles, without local fields or spin–orbit coupling. The free electrons' damping isn't calculated, but taken as 0.1 eV. The transitions between bands are smeared by 0.1 eV, and their lifetimes, which would smooth peaks and dips, are left out.", "A reflectance is a flat surface's at normal incidence, and the colour is that of its mirror reflection in daylight. They and ε are means over polarisations. The film is free-standing and has that mean ε, and the sunlight is AM1.5G. The sphere is far smaller than the wavelength, and a value for a range is a mean over photon energy. The dip is the lowest clear local minimum from 390 to 750 nm, and its place is only rough.", "The lowest plasmon is taken as the first energy at which ε₁ rises through zero with an ε₂ under 2, or under 5 if that zero is sharp. The strongest peak of energy loss can lie far higher. Over 8 eV ε₁ often grazes zero, so the plasmon can be many eV wide, and another zero could have counted. Its energy hasn't been tested against measurement."], "structure": {"cell": {"a": 4.183, "c": 10.057}, "sites": [["Sr", "2g", 0, 0.5, 0.252], ["Rh", "1a", 0, 0, 0], ["Ir", "1b", 0.5, 0.5, 0], ["Ir", "2g", 0, 0.5, 0.6246], ["Si", "1c", 0.5, 0.5, 0.5], ["Si", "1d", 0, 0, 0.5], ["Si", "2g", 0, 0.5, 0.8779]], "relaxed_in": "r²SCAN", "starting_structure": "a calculated one from the Alexandria database"}, "values": {"unscreened_plasma_energy_of_free_electrons_eV": 4.04, "least_unscreened_plasma_energy_over_polarisations_eV": 2.04, "polarisation_of_plasmon_and_onset": "across c", "lowest_plasmon_eV": 17.02, "interband_onset_eV": null, "reflectance_percent": {"450 nm": 48, "550 nm": 51, "633 nm": 58, "650 nm": 59}, "permittivity_at_633_nm": {"ε1": -5.9, "ε2": 12}, "dip_in_reflectance": {"wavelength_nm": 480, "reflectance_percent": 45}, "interband_ε2": {"0.5 eV": 59, "0.75 eV": 51, "1 eV": 42, "1.25 eV": 34, "1.5 eV": 24, "2 eV": 11, "3 eV": 11, "5 eV": 5.0}, "plasmonic_quality_−ε1/ε2_at_633_nm": 0.49, "colour_CIELAB": {"L*": 77, "a*": 4, "b*": 5, "C*": 6}, "sunlight_absorbed_by_an_opaque_piece_percent": 40, "daylight_through_a_10_nm_film_percent": 34, "width_of_hyperbolic_range_eV": 0.0, "absorption_of_a_small_sphere_in_water_um2_per_um3": {"400 to 700 nm": 21, "700 to 1350 nm": 5.4}, "mean_interband_ε2_from_800_to_2500_nm": 41}, "ground_state": {"method": "r²SCAN", "program": "dft", "energy_above_hull_meV_per_atom": 73, "magnetic_order": "none"}, "notes_on_the_results": {"notes": ["The free electrons' plasma energy is 4.04 eV (4.7 across c and 2.0 along c). The plasmon is given for light polarised across c, where the crystal conducts best. That polarisation's ε₁ first rises through zero at 2.04 eV, but with an ε₂ of 13 that is too damped to count as a plasmon. The lowest zero that is sharp, or has little loss, is the plasmon at 17.02 eV.", "Up to 8 eV, the mean ε₂ of the transitions between bands has a local peak of 59 at 0.5 eV. For light polarised across c, the ε₂ of the transitions between bands is already over 1 at 0.3 eV, the lowest energy that is looked at, so no onset is given. A clear window, in which it stays under 1 just above the plasmon, is looked for only where the plasmon lies under 5 eV.", "At 633 nm, by axis, ε is −1.8 + 13i across c and −14 + 11i along c. Depending on the polarisation, it reflects 49% across c and 74% along c, a contrast of 25 points.", "Between 0.5 and 5 eV, a small sphere of it in water absorbs with its most prominent peak at 4.44 eV, where its cross-section for each volume is 64 μm² per μm³ and ε is −0.77 + 5.1i for the polarisation that absorbs most. The sphere's plasmon needs ε₁ near −3.5 and a small ε₂.", "From 3.84 eV to 4.63 eV, ε₁ is negative for one polarisation and positive for another, and that is the widest of several such stretches. But to count as hyperbolic it has to be larger in size than ε₂ in both, and no such range is 0.05 eV wide. Within that stretch it comes nearest at 4.20 eV, where ε is −1.4 + 6.2i across c and 1.8 + 5.4i along c."]}, "run_times": {"this_property": ["r²SCAN single point with independent-particle optics (10 atoms, 384 k-points, 192-point k-mesh for the optics, 139 bands, k·p interpolation between the k-points): 60 s on 4 vCPUs (AMD EPYC)."]}}